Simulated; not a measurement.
{"formula": "La2Ni9Sb", "space_group": "Cmmm", "property": "orbital make-up of the electronic states", "method": {"name": "r²SCAN, with Löwdin's projections of the states", "program": "our DFT code", "known_error": "In our tests on 61 crystals, our DFT code and VASP agreed within 0.05 eV on a centre and 1 point on a share nine times in ten, but another choice of orbitals often changes a share by 10 to 60% of itself, and typically moves a centre by 0.1 eV, or by 0.3 for an early metal's d and 0.7 for a metal's p."}, "notes": ["Our DFT code projects the states on free atoms' orbitals, made orthogonal by Löwdin's method, and our own script averages over energy, so counts and shares are approximate.", "A shell's centre is the mean energy of the middle 80% of its filled states, over all its element's atoms, and its marks are the means around their 10% and 90% points. Its count includes its share of the bonds, so a formally empty shell has one too.", "Energies are from the Fermi level, and states are counted down to −12 eV, or −17 for La 5d, Sb 5s and Sb 5p. A shell may have gaps between its marks, so its centre is a mean and needn't be a level. Weight in a distant band can pull a mark far out, and the centre too.", "Densities of states are of both spins, and are converged to about 5%, except beside narrow peaks and in dips. Those at the Fermi level are averaged over about 0.1 eV, so beside a steep edge they take in its tail.", "The rest of the states lies in shells that aren't named, such as most elements' outer s, or in no orbital, as between the atoms. Most metals' empty p shells aren't projected on, so their neighbours' counts and shares take in part of that weight.", "The d shell of La is wide enough to take in part of the neighbours' states, so its weight in the filled states and at the Fermi level can be too high.", "The f shell of La is empty in the free atom, so its count is mixed in from other states, and its weight in the filled states and at the Fermi level depends much on the projection.", "These states are calculated without spin–orbit coupling, which would split Sb 5p."], "caution": "The crystal's structure or ground state is in some doubt; see the notes after the results.", "values": {"filled_shells": {"La 5d": {"electrons_per_atom": 2.5, "centre_eV": -2.85, "lower_mark_eV": -5.5, "upper_mark_eV": -0.8}, "La 4f": {"electrons_per_atom": 0.3, "centre_eV": -1.83, "lower_mark_eV": -3.6, "upper_mark_eV": -0.5}, "Ni 3d": {"electrons_per_atom": 8.9, "centre_eV": -1.79, "lower_mark_eV": -3.3, "upper_mark_eV": -0.6}, "Sb 5s": {"electrons_per_atom": 1.5, "centre_eV": -10.84, "lower_mark_eV": -11.4, "upper_mark_eV": -6.1}, "Sb 5p": {"electrons_per_atom": 3.6, "centre_eV": -4.56, "lower_mark_eV": -6.7, "upper_mark_eV": -1.5}}, "states_at_the_fermi_level_per_eV_per_atom": 0.65, "mean_states_per_eV_per_atom_in_ranges_from_the_fermi_level": {"−1.5 to 0 eV": 2.06, "−0.3 to 0 eV": 0.78, "0 to 0.3 eV": 0.6, "0 to 1.5 eV": 0.59}, "shares_at_the_fermi_level_percent": {"Ni 3d": 80, "La 5d": 7, "Sb 5p": 2, "La 4f": 1, "the rest": 9}, "states_at_the_fermi_level_per_eV_per_atom_of_its_element": {"La 5d": 0.27, "La 4f": 0.037, "Ni 3d": 0.69, "Sb 5s": 0.037, "Sb 5p": 0.19}}, "structure": {"cell": {"a": 5.05, "b": 8.715, "c": 8.091}, "sites": [["La", "4k", 0, 0, 0.2308], ["Ni", "2b", 0.5, 0, 0], ["Ni", "4e", 0.25, 0.25, 0], ["Ni", "4f", 0.25, 0.25, 0.5], ["Ni", "8n", 0, 0.3242, 0.2418], ["Sb", "2c", 0.5, 0, 0.5]], "relaxed_in": "r²SCAN", "starting_structure": "a calculated one, made by putting other elements into a structure from the Materials Project or the Crystallography Open Database and relaxing it with the learned potential PET-OMat"}, "ground_state": {"method": "r²SCAN", "program": "our DFT code", "energy_above_hull_meV_per_atom": 70, "magnetic_order": "ferromagnetic", "kind_of_order_is_decided_in_this_method": false}, "notes_on_the_results": {"notes": ["Within 1.5 eV of the Fermi level the density of states, per eV and atom and averaged over about 0.1 eV, is highest (3.31) at −0.95 eV. Within 1.5 eV of the Fermi level it is lowest (0.53) at +0.50 eV.", "The remaining notes are on the crystal's structure and ground state.", "The magnetic order is undecided, since the lowest states are too close to rank with confidence. DFT often gives a metal weak moments that the real one lacks, so this one's may not be real."]}, "run_times": {"this_property": ["Our DFT code, r²SCAN single point with density of states (12 atoms, 320 k-points, 1,800-point k-mesh for the density of states, spin-polarised): 2.5 min on 16 vCPUs (Intel Xeon)."]}}